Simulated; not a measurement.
{"formula": "C4H7LiO2", "space_group": "P2_1/c", "property": "Bader charges", "method": {"name": "r²SCAN+rVV10, with Bader's analysis of the density", "program": "our DFT code", "known_error": "In our tests on over 100 crystals, our DFT code's and VASP's mean charges of an element differed by 0.01 e in the median, and by about 0.3 e at most, in perchlorates, where our DFT code's match a calculation with all the electrons."}, "notes": ["Sites are numbered by element in the order of the structure's list, and are given only where an element's atoms differ by 0.05 e or more.", "A Bader charge is not an oxidation state: in a salt it's usually smaller, and in an alloy it also counts how the atoms share the space.", "Our own script averages the atoms' charges, and gives any maximum of the density on a bond between two like atoms of a non-metal or metalloid to those atoms.", "The remaining notes are on the crystal's structure and ground state.", "The gap in r²SCAN+rVV10 is typically 20 to 30% too narrow, by our tests."], "values": {"mean_charges_e": {"Li": 0.9, "H": 0.01, "C": 0.43, "O": -1.36}, "charges_of_unlike_sites_e": {"H1": 0.05, "H2": 0.03, "H3": 0.01, "H4": -0.01, "H5": 0.0, "H6": 0.0, "H7": 0.01, "C1": 1.7, "C2": -0.01, "C3": 0.05, "C4": -0.01}, "mean_basin_volumes_Å3": {"Li": 3.0, "H": 7.3, "C": 8.0, "O": 16.7}}, "structure": {"cell": {"a": 11.589, "b": 4.889, "c": 8.596, "beta": 93.14}, "sites": [["Li", "4e", 0.0013, 0.0983, 0.1442], ["H", "4e", 0.1632, 0.139, 0.3812], ["H", "4e", 0.2428, 0.2297, 0.5506], ["H", "4e", 0.272, 0.7019, 0.363], ["H", "4e", 0.3504, 0.7248, 0.038], ["H", "4e", 0.3537, 0.1225, 0.2408], ["H", "4e", 0.4304, 0.2017, 0.4178], ["H", "4e", 0.4667, 0.5934, 0.8126], ["C", "4e", 0.1207, 0.5891, 0.0781], ["C", "4e", 0.2097, 0.0528, 0.4847], ["C", "4e", 0.3075, 0.6301, 0.9348], ["C", "4e", 0.3947, 0.0332, 0.3466], ["O", "4e", 0.0714, 0.048, 0.6805], ["O", "4e", 0.0971, 0.6639, 0.5486]], "relaxed_in": "r²SCAN+rVV10", "starting_structure": "a measured one from the Crystallography Open Database"}, "ground_state": {"method": "r²SCAN+rVV10", "program": "our DFT code", "energy_above_hull_meV_per_atom": 56, "magnetic_order": "none"}, "notes_on_the_results": {"notes": ["The remaining notes are on the crystal's structure and ground state.", "Its volume ends 5% smaller than in the measured structure from which it began. The calculation leaves out thermal and zero-point expansion."]}, "run_times": {"this_property": ["Our DFT code, r²SCAN+rVV10 single point with Bader charges (56 atoms, 96 k-points): 21 s on 16 vCPUs (AMD EPYC)."]}}